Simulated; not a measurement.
{"formula": "ZrPdSi", "space_group": "Pnma", "property": "phonon-limited electrical resistivity", "method": {"name": "An attempt at harmonic phonons and their coupling to the electrons by linear response in r²SCAN, without spin–orbit coupling, and then at the Boltzmann equation, whose result our own script scales to the converged plasma energy", "program": "dft"}, "notes": ["The DFT code relaxed the crystal again in r²SCAN, where its volume is the same. Linear response gave its harmonic phonons and their coupling to the electrons, on a mesh that stands for a supercell 12 Å wide. The electrons' smearing of 0.4 eV, with which the phonons were calculated, can hide a weak charge-density wave. For the sums over the Fermi surface, the phonons and their coupling were interpolated onto a much denser mesh."], "caution": "Some of these results are doubtful; see the notes after them.", "structure": {"cell": {"a": 6.637, "b": 3.898, "c": 7.614}, "sites": [["Zr", "4c", 0.026, 0.25, 0.1807], ["Pd", "4c", 0.1427, 0.25, 0.5616], ["Si", "4c", 0.2612, 0.25, 0.8774]], "relaxed_in": "r²SCAN", "starting_structure": "a calculated one from the Materials Project"}, "values": {"resistivity_300K_microohm_cm": null}, "ground_state": {"method": "r²SCAN", "program": "dft", "energy_above_hull_meV_per_atom": 0, "magnetic_order": "none"}, "notes_on_the_results": {"notes": ["No value is given. It is a semimetal or a poor metal, with a plasma energy of 1.0 eV in r²SCAN, whose few carriers depend too much on the functional and the mesh.", "The run's numbers follow all the same. They may be far off.", "By the Boltzmann equation, phonons give a perfect crystal 48.7 μΩ cm at 300 K, as the inverse of its mean conductivity. It is 56.2 along a, 37.6 along b and 58.2 along c.", "Carriers, in r²SCAN: a plasma energy of 1.04 eV, 0.06 states per eV per atom at the Fermi level, and a root mean square speed of 0.35 × 10⁶ m/s. The plasma energy is a root mean square over directions. It is 0.963 along a, 1.21 along b and 0.914 along c. The density of states is averaged over much less than 0.1 eV, and a mean over that range differs from it.", "Scattering: λ = 0.05, and λ_tr = 0.05 with each collision counted by how much it turns the current. Half of λ_tr comes from phonons under 19.8 meV. The lifetime, by Drude's formula, is 93.4 fs.", "In μΩ cm, the resistivity is 1207 λ_tr over the square of the plasma energy in eV, times 0.92 for how fully 300 K excites the phonons, and times 0.98 for the rest: the current favours the states that scatter least, and the bands change within kT of the Fermi level. With only the temperature and the phonons' excitation changed, as in Ziman's formula, it rises by 0.385% per K at 300 K, and falls to 6.00 μΩ cm at 77 K, where that formula errs high. Half of the resistivity at 77 K comes from phonons under 18.1 meV.", "The mean free path, weighted by the current, is 33.7 nm. A square wire 8 nm wide along b, the best of three directions at right angles, would have 137 μΩ cm, if its walls scatter every electron diffusely. Wires in other directions may differ: in our two tests on cubic metals, they gave up to 7% more in NiAl, and about twice as much in ReO₃.", "By Drude's formula, the resistivity is scaled from the plasma energy on the Fermi surface's mesh to the converged one. The mean free path isn't scaled, and its change with the mesh isn't given. With an eighth of the points on the mesh for the Fermi surface, the resistivity comes out 2% lower, and changes by up to 4% along single directions, and the wire's differs by 1%. The full mesh's density of states is within 3% of the converged one. The phonons' own mesh wasn't refined. At q = (0, 0, 0.5), q = (0, 0.5, 0), q = (0, 0.5, 0.5), q = (0.5, 0, 0.5), q = (0.5, 0.5, 0) and q = (0.5, 0.5, 0.5) in the reciprocal axes of the cell that is given, where a distortion would double the primitive cell, the phonons are merely interpolated, so an instability there could be missed."], "on_the_method": {"known_error": "In our tests it gave 0.35 to 1.6 times the measured resistivities of 37 compounds, and typically 0.85 times. Those runs had passed the checks that this one failed."}}, "run_times": {"this_property": ["r²SCAN single point, 2 runs (12 atoms): 7 s (54 k-points) and 29 s (450 k-points) on 4 vCPUs (AMD EPYC).", "r²SCAN relaxation (12 atoms, 200 k-points, 3 steps): 7 s on 16 vCPUs (AMD EPYC).", "r²SCAN DFPT electron–phonon coupling with its ground state, Boltzmann resistivity and Eliashberg equations (12 atoms, 324 k-points, 12-point q-mesh, 6,144-point fine k- and q-mesh): 66 min on 60 vCPUs (AMD EPYC).", "Together these used 66 vCPU-hours."]}}